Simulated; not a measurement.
{"formula": "Ti3O5(SeO3)", "space_group": "P1", "property": "effective masses", "method": {"name": "r²SCAN without spin–orbit coupling or phonons, as the bare bands' conductivity masses, averaged over each edge's carriers at 300 K", "program": "The DFT code and BoltzTraP2 26.3.1", "known_error": "We have no test on bands as narrow as its holes', whose masses depend strongly on the functional, and whose real carriers often hop as small polarons, while in our tests the electrons' masses of 12 semiconductors were 8% off HSE06's."}, "notes": ["A carrier's mass is the harmonic mean over directions.", "The distance to the next band is the least at one k-point, among the states within 0.1 eV of the edge.", "Coordinates of k are in the reciprocal axes of the conventional cell.", "The remaining notes are on the crystal's structure and ground state.", "The gap in r²SCAN is typically 20 to 30% too narrow, by our tests."], "values": {"electron_mass_mₑ": 2.2, "electron_masses_by_direction_mₑ": {"at 12° from [1−1−1]": 1.4, "at 5° from [1−11]": 2.5, "at 18° from [110]": 3.9}, "electron_density_of_states_mass_mₑ": 2.3, "effective_density_of_conduction_states_at_300_K_per_cm3": 8.5e+19, "conduction_bottom_at": "zone-boundary point k = (0.5, 0.5, 0)", "distance_to_the_next_conduction_band_eV": 0.34, "hole_mass_mₑ": 3.4, "hole_masses_by_direction_mₑ": {"at 19° from [110]": 2.0, "at 26° from [1−10]": 4.5, "at 20° from [10−1]": 6.1}, "hole_density_of_states_mass_mₑ": 5.1, "effective_density_of_valence_states_at_300_K_per_cm3": 2.9e+20, "valence_top_at": "near k = (0.1, −0.15, 0.29)", "distance_to_the_next_valence_band_eV": 0.23}, "structure": {"cell": {"a": 5.055, "b": 5.346, "c": 6.257, "alpha": 87.01, "beta": 80.25, "gamma": 69.23}, "sites": [["Ti", "1a", 0, 0, 0], ["Ti", "1a", 0.2084, 0.9429, 0.5255], ["Ti", "1a", 0.452, 0.3411, 0.7239], ["Se", "1a", 0.8209, 0.532, 0.2254], ["O", "1a", 0.0969, 0.9115, 0.2733], ["O", "1a", 0.2359, 0.7142, 0.7924], ["O", "1a", 0.2536, 0.195, 0.9214], ["O", "1a", 0.3489, 0.2095, 0.4984], ["O", "1a", 0.5695, 0.6207, 0.4602], ["O", "1a", 0.687, 0.3396, 0.0953], ["O", "1a", 0.7236, 0.8082, 0.0728], ["O", "1a", 0.8413, 0.1276, 0.7046]], "relaxed_in": "r²SCAN", "starting_structure": "a calculated one from the Alexandria database"}, "ground_state": {"method": "r²SCAN", "program": "dft", "energy_above_hull_meV_per_atom": 102, "magnetic_order": "none"}, "run_times": {"this_property": ["r²SCAN single point with band energies, 5 runs (12 atoms, 60 k-points): from 9 s (bands at 263 k-points) to 18 s (bands at 320 k-points) on 16 vCPUs (AMD EPYC), summing to 64 s.", "r²SCAN single point with band energies (12 atoms, 60 k-points, bands at 1 k-point): 13 s on 4 vCPUs (AMD EPYC).", "BoltzTraP2, band interpolation and Boltzmann transport (12 atoms, 6 bands, 705 irreducible k-points): 12 s on 4 vCPUs (AMD EPYC).", "Together these used 19 vCPU-minutes."]}}